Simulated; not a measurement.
{"formula": "Rb2TlInSe4", "space_group": "I-4", "property": "relaxed structure and formation energy", "method": {"name": "r²SCAN+rVV10", "program": "dft"}, "notes": ["A learned potential took the relaxation's first steps, and DFT finished it. No distortion of lower symmetry was looked for, except any that an order of spins or orbitals brings, so the crystal may be unstable against one.", "The values with spin–orbit coupling rest on a further run, with no atom moved. All the others leave it out.", "The hull is built from a list of measured and predicted phases of these elements, in the same method. Most of those were relaxed by a learned potential and then loosely by DFT, which in a few left the potential's cell as it was.", "Without spin–orbit coupling, which lowers free atoms of Tl, Pb, Bi and Po, the cohesive energy is too high.", "A label such as Rb1 counts that element's sites, in the structure's order.", "The formation energy is relative to bcc Rb, hcp Tl, fcc In and trigonal Se.", "Our list of phases has no other structure of this formula, so none was compared.", "The gap in r²SCAN+rVV10 is typically 20 to 30% too narrow, by our tests."], "structure": {"cell": {"a": 7.829, "c": 8.754}, "sites": [["Rb", "2a", 0, 0, 0], ["Rb", "2c", 0, 0.5, 0.25], ["Tl", "2b", 0, 0, 0.5], ["In", "2d", 0, 0.5, 0.75], ["Se", "8g", 0.1737, 0.2551, 0.627]], "relaxed_in": "r²SCAN+rVV10", "before_relaxation": {"source": "a calculated one from the Alexandria database", "space_group": "I-4", "cell": {"a": 7.88, "c": 9.429}, "sites": [["Rb", "2a", 0, 0, 0], ["Rb", "2c", 0, 0.5, 0.25], ["Tl", "2b", 0, 0, 0.5], ["In", "2d", 0, 0.5, 0.75], ["Se", "8g", 0.1713, 0.2552, 0.6276]]}}, "values": {"formation_energy_eV_per_atom": -0.913, "energy_above_hull_meV_per_atom": 53, "cohesive_energy_eV_per_atom": 3.1, "band_gap_eV": 1.2, "gap_is_direct": true, "least_direct_gap_eV": 1.2, "density_g_per_cm3": 4.99, "volume_Å3_per_atom": 33.54, "magnetic_order": "none", "formation_energy_with_spin_orbit_eV_per_atom": -0.911, "band_gap_with_spin_orbit_eV": 1.18, "least_direct_gap_with_spin_orbit_eV": 1.18, "dimensions_of_bonding": 3, "is_polar": false, "nearest_neighbours_Å": {"In–Se": 2.59, "Tl–Se": 2.66, "Rb–Se": 3.38}, "neighbours": {"Rb1": "8 Se (4 at 3.38 and 4 at 4.06 Å)", "Rb2": "8 Se (4 at 3.42 and 4 at 4.05 Å) [distorted RbSe₈ triangular dodecahedron]", "Tl": "4 Se at 2.66 Å [TlSe₄, with angles of 100 and 131°]", "In": "4 Se at 2.59 Å [InSe₄, with angles of 100 and 131°]", "Se": "1 In at 2.59 Å, 1 Tl at 2.66 Å (In–Se–Tl 118°) and 4 Rb (2 at 3.38 to 3.42 and 2 at 4.05 to 4.06 Å)"}, "lowest_mixture_of_other_formulas": [{"formula": "RbInSe2", "space_group": "C2/c", "share_of_atoms": 0.5, "formation_energy_eV_per_atom": -1.116, "structure_is_from": "the Materials Project"}, {"formula": "RbTlSe2", "space_group": "I4/mcm", "share_of_atoms": 0.5, "formation_energy_eV_per_atom": -0.816, "structure_is_by_analogy": true}], "energy_above_that_mixture_meV_per_atom": 53}, "notes_on_the_results": {"notes": ["Through its 4 Se, Tl shares corners with 4 In. Through its 4 Se, In shares corners with 4 Tl. That count leaves out Rb.", "No moments survive from a start with parallel spins.", "The band gap is direct, at Γ."], "on_the_method": {"known_error": "On compounds with a large volume per atom in our tests, it missed measured formation enthalpies by 0.06 eV per atom and volumes by 1.7% on average. Its competing phases and elements may have used any of our builds. Put on one zero, their energies agreed within 0.13 meV per atom in nine of ten, but about one magnetic run in fifty ended in another state."}}, "run_times": {"relaxation_and_ground_state": ["The learned potential PET-MAD, first guess at the structure, which DFT may not use (8 atoms): 18 s on 4 vCPUs (Intel Xeon).", "r²SCAN+rVV10 single point, 3 runs (8 atoms): from 8 s (3×3×3 k-mesh) to 22 s (192 k-points) on 4 vCPUs (Intel Xeon), summing to 49 s.", "r²SCAN+rVV10 relaxation (8 atoms, 32 k-points, 5 steps): 33 s on 4 vCPUs (Intel Xeon).", "r²SCAN+rVV10 single point with band energies, 2 runs (8 atoms, 32 k-points): 10 s (bands at 3 k-points) and 17 s (bands at 44 k-points) on 4 vCPUs (Intel Xeon).", "r²SCAN+rVV10+SOC single point with band energies (8 atoms, 3×3×3 k-mesh, bands at 9 k-points): 14 s on 16 vCPUs (Intel Xeon).", "Together these used 12 vCPU-minutes."]}}